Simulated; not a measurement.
{"formula": "K3AcPu2S6", "space_group": "C2/m", "property": "band gap", "method": {"name": "HSE06, without phonons or spin–orbit coupling", "program": "dft", "known_error": "We have no test on such magnets, and in our tests on four magnetic dioxides of actinides HSE06 missed the measured gap by 0.3 eV on average."}, "notes": ["The least direct gap is taken within one spin.", "Spin–orbit coupling, which is left out, splits a partly filled f shell, and may change this gap markedly.", "Coordinates of k are in the reciprocal axes of the conventional cell.", "The remaining notes are on the crystal's structure and ground state.", "A partly filled 5f shell has several states in r²SCAN, and a calculation can end in one that is up to 0.1 eV per atom above the lowest, with another gap and another ranking of the magnetic orders.", "r²SCAN puts the filled 5f levels of plutonium too high and the empty ones too low, so the real gap may be much wider than r²SCAN's.", "r²SCAN+rVV10 can choose the wrong magnetic order, or give one to a crystal that really has none."], "caution": "The crystal's structure or ground state is in some doubt; see the notes after the results.", "structure": {"cell": {"a": 7.355, "b": 12.656, "c": 7.653, "beta": 108.7}, "sites": [["K", "2a", 0, 0, 0], ["K", "4g", 0, 0.3349, 0], ["Ac", "2d", 0, 0.5, 0.5], ["Pu", "4h", 0, 0.1667, 0.5], ["S", "4i", 0.2227, 0, 0.7102], ["S", "8j", 0.2439, 0.3258, 0.7102]], "relaxed_in": "r²SCAN+rVV10", "starting_structure": "a calculated one from the Alexandria database"}, "values": {"band_gap_eV": 2.25, "gap_type": "indirect", "valence_top_at": "Γ", "conduction_bottom_at": "zone-boundary point k = (0, 1, 0)", "least_direct_gap_eV": 2.54, "least_direct_gap_at": "Γ", "band_gap_with_spin_orbit_eV": null}, "ground_state": {"method": "r²SCAN+rVV10", "program": "dft", "energy_above_hull_meV_per_atom": 9, "band_gap_eV": 0.74, "band_gap_with_spin_orbit_eV": 0.69, "magnetic_order": "ferromagnetic", "kind_of_order_is_decided_in_this_method": false}, "notes_on_the_results": {"notes": ["Both edges belong to the majority spin.", "HSE06 with spin–orbit coupling isn't set up here for magnets. The change that the coupling makes in r²SCAN+rVV10 would leave a gap of 2.20 eV, but what it does to this partly filled shell there needn't hold in HSE06.", "The remaining notes are on the crystal's structure and ground state.", "The ground state's moments on plutonium are the spins alone, without the orbital moments that spin–orbit coupling brings. The real moments on plutonium, and their order, may be quite different, or they may vanish.", "The magnetic order is undecided, since the lowest states are too close to rank with confidence.", "The gap depends on the order: in r²SCAN+rVV10 and on the same k-points, another state, with opposed spins and no net moment, has a gap that is 0.20 eV wider."]}, "run_times": {"this_property": ["HSE06 single point with band energies, 2 runs (12 atoms, 3×3×3 k-mesh, bands at 5 k-points, spin-polarised): 3.5 to 5.1 min each on 32 vCPUs.", "PBEsol+U single point, 2 runs (12 atoms, 8 k-points, spin-polarised): 19 to 32 s each on 4 vCPUs (Intel Xeon).", "PBEsol+U search for the lowest filling of the orbitals (12 atoms, 8 k-points, spin-polarised, light settings): 1.7 min on 4 vCPUs (Intel Xeon).", "Together these used 4.7 vCPU-hours."]}}